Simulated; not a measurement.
{"what": "The passage of one Li atom through monolayer h-BN with no defect, at 4% biaxial tension.", "series": ["Metals through monolayer h-BN with no defect, at 4% biaxial tension (the metal changes)", "Li through monolayer h-BN with no defect, under biaxial tension (the strain changes)"], "method": "Plane-wave PAW DFT in our DFT code, with a smooth cutoff about 510 eV, Gaussian smearing of 0.01 eV, a dipole correction and a search for lower electronic states at each minimum and top. Structures, and every value that names no other method, are from r²SCAN+rVV10 on Γ alone, at its own lattice constant. The values of HSE06+rVV10, rev-vdW-DF2, RPBE are single points at those structures, and not their own minima or saddles. HSE06's rVV10 has our DFT code's own fitted damping. RPBE has no dispersion. The periodic cell is neutral, with one guest, and the sheet free-standing, with no substrate, metal film or field. Energies are static, with no zero-point or thermal terms, and with collinear spin and no spin–orbit coupling.", "search": "The learned potential PET-MAD-S 1.6 proposed the structures: it dropped the atom on up to ten spots of each face (or of one, where they're alike) and put it at 16 random places in the sheet, all within 2.3 Å of the cell's middle, and relaxed 7 ways through, of which 1 had its minima relaxed in DFT. The minima and tops given here were then relaxed in r²SCAN+rVV10, with every atom free and the cell fixed, the tops by a climbing elastic band. The atom was also dropped on any of the usual sites that those lacked in r²SCAN+rVV10 itself. The path is the lowest over all those hops, which may be joined through copies by symmetry. Hops that looked far lower than the highest weren't climbed. No path was tried on which the atom stays behind in place of one of the sheet's, so a lower route may exist.", "lab_check": "The barriers are unchecked, as we found no measured one for a metal's passage through a known opening. Against related measurements, mostly on supported sheets or bulk crystals, r²SCAN+rVV10 missed two of our marks. Taking a top under the free atom's energy plus 0.3 eV as passable, it gave 4 of 5 reported outcomes (3 of them inferred with DFT's help), but not the only one that was blocked, Au at bilayer silica. For K on graphene it gave a binding 46% (0.46 eV) stronger, and a height just over 7% lower, than those on graphite, against marks of 25% and 7%. It met our marks on 6 bond lengths in graphene's holes (1.2% off on average; 4 are EXAFS fits of N-doped carbon powders) and on adatoms' sites and magnetism (5 of 6 right, but not Co's site).", "known_errors": "The search can miss a lower path or minimum. A second one, with other random starts and twice the effort, moved 5 of 58 random cases' barriers by over 0.1 eV: one down by 0.4 eV (53%), and four up by 8 to 14%. Another learned potential led DFT to a barrier over 0.1 eV lower in 2 of 27 (by 4 to 5%), and to such a deeper minimum in 1 of 28 (by 7% of its binding). Cells about twice as large moved 10 barriers by 0.05 eV on average (1.5% of their mean, but 45% of the smallest), and their binding energies by up to 7%, though the cases that depend most on the k-mesh weren't among them. In 4 cases VASP, on the same structures, differed by up to 0.02 eV in the barrier (at most 8%) and up to 0.13 eV in the binding energy (29% of that one).", "definitions": "A minimum counts if the guest has pulled none of the sheet's atoms from its place, or else only where no other was found. A landing is the lowest such one that an atom dropped from that side relaxed into, which can lie within the sheet, or at which the proposed paths stopped at over 0.5 Å from the middle on that side, if the way from there has the same top. A barrier is the path's top over that landing, so it leaves out the energy to get away again afterwards. The binding energy is the free atom's and the empty sheet's, less that of the deepest minimum that counts, which needn't lie on the path. A height is over the sheet's middle plane, as that lies about the atom. The solid metal is bcc Li.", "empty_sheet": {"cell": "B36N36", "unstrained_lattice_constant_A": 2.499, "faces_are_alike": true, "widest_straight_channel_radius_to_the_nuclei_A": 1.5, "buckling_A": 0.0, "cell_moment_muB": {"r²SCAN+rVV10": 0.0, "HSE06+rVV10": 0.0, "rev-vdW-DF2": 0.0, "RPBE": 0.0}, "highest_filled_and_lowest_empty_level_from_the_upper_vacuum_eV": {"r²SCAN+rVV10": [-6.19, -1.14], "HSE06+rVV10": [-6.73, -1.08]}}, "free_atom_moment_muB": {"r²SCAN+rVV10": 1.0, "HSE06+rVV10": 1.0, "rev-vdW-DF2": 1.0, "RPBE": 1.0}, "energies": {"barrier_from_above_eV": {"r²SCAN+rVV10": 5.05, "HSE06+rVV10": 5.13, "rev-vdW-DF2": 5.23, "RPBE": 5.34}, "binding_energy_eV": {"r²SCAN+rVV10": 0.16, "HSE06+rVV10": 0.15, "rev-vdW-DF2": 0.18, "RPBE": -0.05}, "top_over_the_free_atom_eV": {"r²SCAN+rVV10": 4.89, "HSE06+rVV10": 4.98, "rev-vdW-DF2": 5.05, "RPBE": 5.4}, "deepest_minimum_over_the_solid_metal_eV": {"r²SCAN+rVV10": 1.47}, "top_over_the_solid_metal_eV": {"r²SCAN+rVV10": 6.52}}, "agreement": {"barrier_from_above": "The 4 functionals span 0.29 eV (6% of r²SCAN+rVV10's value), and agree on the sign.", "binding_energy": "The 4 functionals span 0.23 eV (144% of r²SCAN+rVV10's value), and differ in sign.", "top_over_the_free_atom": "The 4 functionals span 0.51 eV (10% of r²SCAN+rVV10's value), and agree on the sign."}, "rates": {"about": "log₁₀ of the passages a second of an atom at the upper landing, by Arrhenius's law with an assumed, and not calculated, attempt frequency of 10¹³ per second. It leaves out getting away on the far side, and the atom's leaving by easier ways.", "at_100_C": {"r²SCAN+rVV10": -55.2, "HSE06+rVV10": -56.3, "rev-vdW-DF2": -57.6, "RPBE": -59.1, "spread_in_decades": 3.9}, "at_400_C": {"r²SCAN+rVV10": -24.8, "HSE06+rVV10": -25.4, "rev-vdW-DF2": -26.2, "RPBE": -27.0, "spread_in_decades": 2.2}}, "landing_from_above": {"height_A": 2.45, "nearest_neighbours_A": {"N": [2.41]}, "guest_hirshfeld_moment_muB": 0.74, "guest_bader_charge_e": 0.19, "largest_move_of_a_sheet_atom_A": 0.06, "cell_moment_muB": {"r²SCAN+rVV10": 1.0, "HSE06+rVV10": 1.0, "rev-vdW-DF2": 1.0, "RPBE": 1.0}, "highest_filled_and_lowest_empty_level_from_the_upper_vacuum_eV": {"r²SCAN+rVV10": [-2.9, -1.81], "HSE06+rVV10": [-3.05, -1.74]}}, "top_of_the_path": {"height_A": -0.03, "nearest_neighbours_A": {"N": [1.61, 1.61, 1.64], "B": [1.73, 1.73, 1.73]}, "guest_hirshfeld_moment_muB": 0.05, "guest_bader_charge_e": 0.81, "largest_move_of_a_sheet_atom_A": 0.61, "cell_moment_muB": {"r²SCAN+rVV10": 1.0, "HSE06+rVV10": 1.0, "rev-vdW-DF2": 1.0, "RPBE": 1.0}, "highest_filled_and_lowest_empty_level_from_the_upper_vacuum_eV": {"r²SCAN+rVV10": [-3.32, -1.29], "HSE06+rVV10": [-3.68, -1.15]}, "energy_of_bending_the_sheet_alone_eV": 4.04}, "path": {"about": "From above to below, in r²SCAN+rVV10. Energies count from the landing from above, and the images' include the smearing's entropy.", "steps": [{"minimum_eV": 0.0, "height_A": 2.45, "nearest_neighbours_A": {"N": [2.41]}}, {"hop": "climbed", "top_eV": 5.05, "images_height_A": [2.45, 2.75, 1.58, -0.03, -1.47, -2.88, -3.02, -2.47, -2.45], "images_eV": [0.0, 0.01, 0.47, 5.05, 0.54, 0.03, 0.02, 0.0, 0.0], "images_cell_moment_muB": [1.0, 1.0, 1.0, 1.0, 1.0, 1.0, 1.0, 1.0, 1.0]}, {"minimum_eV": 0.0, "height_A": -2.45, "nearest_neighbours_A": {"N": [2.41]}}]}, "structures": {"about": "Cartesian positions in Å, from r²SCAN+rVV10, of the guest and of 24 of the sheet's atoms about its way.", "cell": [[15.596, 0.0, 0.0], [-7.798, 13.507, 0.0], [0.0, 0.0, 14.0]], "empty": ["B 0.00 1.50 0.00", "N 1.30 0.75 0.00", "B -1.30 3.75 0.00", "N 0.00 3.00 0.00", "B 2.60 -3.00 0.00", "B 1.30 -0.75 0.00", "N 2.60 -1.50 0.00", "B 2.60 1.50 0.00", "N 3.90 0.75 0.00", "B 1.30 3.75 0.00", "N 2.60 3.00 0.00", "B 3.90 -0.75 0.00", "N -3.90 0.75 0.00", "B -2.60 -3.00 0.00", "N -1.30 -3.75 0.00", "B -3.90 -0.75 0.00", "N -2.60 -1.50 0.00", "B -2.60 1.50 0.00", "N -1.30 0.75 0.00", "N -2.60 3.00 0.00", "B 0.00 -3.00 0.00", "N 1.30 -3.75 0.00", "B -1.30 -0.75 0.00", "N 0.00 -1.50 0.00"], "landing_from_above": ["Li 0.00 -1.50 2.47", "B 0.00 1.50 0.00", "N 1.30 0.75 0.00", "B -1.30 3.75 0.00", "N 0.00 3.00 0.00", "B 2.60 -3.00 0.00", "B 1.31 -0.74 0.01", "N 2.60 -1.50 0.00", "B 2.60 1.50 0.00", "N 3.90 0.75 0.00", "B 1.30 3.75 0.00", "N 2.60 3.00 0.00", "B 3.90 -0.75 0.00", "N -3.90 0.75 0.00", "B -2.60 -3.00 0.00", "N -1.30 -3.75 0.00", "B -3.90 -0.75 0.00", "N -2.60 -1.50 0.00", "B -2.60 1.50 0.00", "N -1.30 0.75 0.00", "N -2.60 3.00 0.00", "B 0.00 -3.02 0.01", "N 1.30 -3.75 0.00", "B -1.31 -0.74 0.01", "N 0.00 -1.50 0.06"], "top_of_the_path": ["Li -0.07 -0.04 -0.12", "B -0.06 1.68 -0.02", "N 1.35 0.78 -0.01", "B -1.33 3.82 0.01", "N -0.01 3.11 0.01", "B 2.64 -3.06 0.01", "B 1.43 -0.89 -0.02", "N 2.69 -1.56 0.01", "B 2.62 1.51 0.01", "N 3.92 0.75 0.02", "B 1.32 3.80 0.02", "N 2.60 3.02 0.02", "B 3.95 -0.76 0.02", "N -3.93 0.77 -0.03", "B -2.63 -3.04 -0.02", "N -1.30 -3.78 -0.03", "B -3.95 -0.76 -0.02", "N -2.70 -1.56 -0.09", "B -2.65 1.57 -0.03", "N -1.37 0.91 -0.09", "N -2.63 3.07 0.01", "B 0.04 -3.08 -0.03", "N 1.34 -3.81 0.01", "B -1.52 -0.88 -0.55", "N 0.11 -1.64 -0.09"]}, "run_times": ["relaxation with r²SCAN+rVV10 in our DFT code (2 atoms): 4 s on 8 vCPUs (AMD EPYC).", "starting structures, relaxed by the learned potential PET-MAD-S 1.6 (72 atoms): 56 s on 4 vCPUs (AMD EPYC).", "r²SCAN+rVV10 relaxations in our DFT code, with searches for lower electronic states, 7 runs (72 to 73 atoms): 21 to 428 s each on 16 vCPUs (AMD EPYC, Intel Xeon).", "a search for resting places and paths, by the learned potential PET-MAD-S 1.6 (73 atoms): 427 s on 8 vCPUs (AMD EPYC).", "r²SCAN+rVV10 climbing elastic band in our DFT code, with a search for lower electronic states at its top (73 atoms): 1,113 s on 16 vCPUs (Intel Xeon).", "single points in our DFT code, with searches for lower electronic states, by r²SCAN+rVV10, rev-vdW-DF2, RPBE, 4 runs (1 to 73 atoms): 37 to 199 s each on 16 vCPUs (AMD EPYC, Intel Xeon).", "HSE06+rVV10 single point in our DFT code, started from r²SCAN+rVV10's, with searches for lower electronic states, 3 runs (1 to 73 atoms): 12 to 17 s each on one H100.", "single points in our DFT code, with searches for lower electronic states, by r²SCAN+rVV10 (72 atoms): 21 s on 16 vCPUs (AMD EPYC).", "HSE06+rVV10 single point in our DFT code, started from r²SCAN+rVV10's, with searches for lower electronic states (72 atoms): 23 s on one H200.", "r²SCAN+rVV10 relaxation of the solid metal in our DFT code (1 atoms): 8 s on 8 vCPUs (AMD EPYC)."]}